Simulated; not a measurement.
{"material": "amorphous SiO₂/largely crystalline HfO₂ with an oxide layer of 50% B and 50% Ce", "family": "dipole layers between amorphous silica and largely crystalline hafnia", "design": {"dopant": "B", "codopant": "Ce", "share": 50}, "added_cations_1e14_per_cm2": {"B": 3.63, "Ce": 3.63}, "method": "Learned potentials made this structure. NEP89 quenched the two films, and PET-MAD relaxed them, and then, with every mass set to 25 u, melted the middle of the stack at 5000 K, held it at 3200 K for 4.5 ps, cooled it to 1400 K in 9 ps and then to 100 K, and relaxed it. r²SCAN at 500 eV (PAW, Γ point, dipole correction) then relaxed it for up to 12 steps, towards 0.12 eV/Å. Atoms tagged 0 stayed where the potentials put them, and those tagged 2 moved as one body. The undoped stacks' and crystalline oxides' values were calculated beforehand in the DFT code, with the same PAW files. A threshold shift is the vacuum step of a blank, which is the same stack with a layer of HfO₂, less this stack's.", "check_against_measurements": "This method missed its check: for six elements, differences between mean shifts were 0.32 V off, where 0.25 was allowed and predicting no change gives 0.44. That supports a large change's direction, and not its size. The other quantities are unchecked. No measured shift was compared for B. No measured shift was compared for Ce.", "limits": "There is no silicon channel, gate metal or fixed charge, and the layer was put at the interface by hand. The potentials have no explicit long-range electrostatics. PET-MAD's energies favour large dipoles more than r²SCAN's do, so it probably exaggerates differences between layers. The slab's free faces can set its gap. The melt's height is fixed by an assumed volume for each oxide, which the added thickness mostly repeats.", "note": "This is one small glass. Its step scatters from glass to glass by 0.6 to 1.2 V, depending on the layer, so only the mean of many is a prediction. A state's shares are as the DFT code divides it among the atoms, and another division would give other shares.", "zero_of_the_shifts": "The blank only adds HfO₂ to HfO₂, which should shift nothing, yet its vacuum step lies 0.26 ± 0.05 V from that of the stack with no layer, for an unknown cause. So the zero of these shifts is unsure by about that much, and those from the blank were mostly more negative than the measured ones.", "threshold_shift_of_all_cells_V": {"mean": -0.518, "standard_error": 0.064, "cells": 124, "mean_from_the_stack_with_no_layer": -0.257}, "r2SCAN": {"vacuum_step_hafnia_less_silica_eV": -1.158, "slab_gap_eV": 1.67, "highest_filled_state_shares": {"Si": 0.0, "O": 0.96, "Hf": 0.04, "Ce": 0.0, "B": 0.0}, "lowest_empty_state_shares": {"Si": 0.0, "O": 0.03, "Hf": 0.0, "Ce": 0.96, "B": 0.0}, "threshold_shift_V": -0.864, "largest_force_left_eV_per_angstrom": 0.21, "dopants": {"B": {"effective_coordination_number": 2.68, "oxygen_bond_angstrom": 1.339, "share_of_its_oxygens_on_Si": 0.27, "share_of_its_oxygens_on_Hf": 0.64}, "Ce": {"effective_coordination_number": 4.86, "oxygen_bond_angstrom": 2.219, "share_of_its_oxygens_on_Si": 0.29, "share_of_its_oxygens_on_Hf": 0.76}}, "Si_O_Si_bridges": 39, "oxygens_on_one_Si": 18, "O_O_bonds": 0}, "structure_from_the_learned_potentials": {"cell_angstrom": [10.5, 10.5, 29.0], "elements": "Si O Si O Si O Si Si O O O Si O Si O O O Si O O O O Si O Si O O O O Si O O O O O O Si Si Si Si Si O O O O O Si O O O O O O O O O Si O O O Si Si O O O Si O Si O O Si Si O O Hf Hf O O Hf O Hf O O O O Hf Hf O Hf O Hf O O Hf O O O O O Hf O Hf O O O O Hf O O O O Hf O O Hf O O Hf Hf O O Hf O Hf Hf O Hf O O O Hf O O O Hf O O O O O O Hf Hf O Ce B Ce O B O O O O O O O B O O Ce O O B Ce O O", "tags": "0101000011111101111111011001100100101110100001111000001000010100110100101212211221211221122211122111212111112212111122111222121212212212221212221111111111111111111111", "positions_angstrom": [[3.743, 9.258, 7.19], [6.116, 2.922, 10.62], [0.996, 9.025, 6.348], [6.795, 10.084, 12.379], [5.669, 6.847, 7.356], [3.729, 0.395, 7.403], [1.188, 6.043, 6.029], [9.689, 3.949, 5.797], [3.887, 6.054, 12.017], [3.935, 1.528, 10.772], [10.371, 9.309, 12.72], [8.728, 1.094, 9.221], [2.001, 0.198, 9.447], [0.966, 3.759, 10.963], [6.398, 7.084, 8.781], [2.889, 7.37, 15.7], [4.219, 2.705, 18.137], [9.144, 2.438, 11.91], [0.235, 4.558, 9.812], [8.83, 10.232, 10.036], [4.689, 1.69, 20.309], [2.052, 0.086, 12.024], [3.985, 4.706, 6.15], [7.951, 3.342, 12.419], [9.906, 0.017, 13.847], [5.349, 4.508, 5.224], [6.988, 3.467, 7.058], [9.028, 2.273, 10.313], [0.476, 0.589, 14.837], [10.188, 5.199, 8.463], [9.614, 4.097, 7.425], [0.871, 0.1, 17.885], [8.946, 6.193, 8.747], [3.477, 3.138, 6.388], [1.289, 8.479, 10.578], [4.702, 2.614, 8.47], [3.61, 1.531, 19.113], [5.462, 4.175, 14.455], [4.618, 2.828, 10.064], [4.295, 1.884, 7.086], [6.719, 4.029, 11.625], [2.595, 9.152, 6.04], [4.532, 5.652, 7.4], [8.241, 4.316, 5.092], [0.747, 9.041, 7.959], [10.472, 3.373, 12.223], [1.444, 9.054, 12.121], [8.055, 7.675, 10.687], [5.693, 4.263, 12.834], [8.18, 1.117, 6.054], [0.695, 7.567, 5.681], [9.844, 1.242, 8.063], [0.072, 10.287, 5.86], [0.232, 5.026, 5.211], [1.54, 2.359, 10.521], [2.716, 5.594, 5.625], [6.854, 4.629, 5.906], [5.634, 1.477, 6.273], [7.288, 1.22, 8.464], [4.363, 3.045, 14.92], [9.772, 1.103, 6.412], [2.412, 1.023, 10.746], [5.046, 8.304, 6.853], [3.22, 8.6, 8.583], [7.177, 5.264, 10.666], [7.63, 6.505, 9.695], [6.85, 6.189, 6.416], [1.791, 9.131, 9.177], [0.929, 5.877, 7.64], [10.278, 2.436, 5.613], [9.91, 6.573, 16.529], [7.044, 1.832, 6.968], [3.822, 4.199, 10.445], [3.119, 3.147, 21.895], [0.573, 4.812, 13.9], [1.87, 6.639, 23.482], [5.973, 4.893, 23.906], [3.117, 5.662, 17.464], [7.977, 8.299, 17.688], [0.724, 4.89, 23.908], [1.871, 3.141, 23.482], [0.602, 3.386, 15.205], [8.368, 3.14, 21.896], [7.104, 1.719, 19.529], [6.327, 9.19, 16.777], [9.782, 8.389, 22.378], [7.12, 3.142, 23.482], [4.742, 5.074, 20.189], [0.736, 3.252, 19.554], [0.726, 8.39, 23.902], [4.533, 8.393, 22.377], [5.647, 10.143, 22.092], [1.786, 7.747, 19.666], [5.854, 3.213, 19.384], [6.861, 3.699, 15.124], [0.725, 1.392, 23.905], [8.367, 6.644, 21.895], [10.003, 1.223, 20.25], [9.475, 5.795, 12.773], [3.281, 6.353, 19.511], [3.166, 4.895, 23.854], [3.65, 6.873, 13.906], [0.396, 6.638, 22.092], [2.141, 1.693, 19.806], [8.586, 9.973, 14.571], [7.0, 9.011, 19.528], [8.234, 0.208, 19.784], [7.148, 4.758, 19.828], [0.398, 3.142, 22.091], [3.117, 10.141, 21.894], [8.341, 6.08, 16.676], [9.783, 4.889, 22.379], [9.613, 3.108, 18.313], [6.139, 7.044, 18.233], [8.382, 9.274, 11.679], [9.963, 8.584, 20.288], [8.417, 1.395, 23.853], [1.869, 10.14, 23.479], [0.104, 6.658, 19.722], [8.699, 10.222, 17.952], [8.526, 6.823, 19.162], [9.783, 1.392, 22.378], [5.975, 1.391, 23.907], [7.119, 6.642, 23.481], [5.108, 8.967, 18.431], [3.167, 8.392, 23.852], [8.525, 4.794, 18.339], [3.167, 1.393, 23.847], [1.748, 5.06, 19.824], [8.414, 4.893, 23.85], [4.533, 4.893, 22.378], [9.815, 4.802, 20.24], [8.418, 8.392, 23.854], [8.367, 10.143, 21.896], [6.616, 6.706, 20.088], [5.646, 3.142, 22.093], [3.118, 6.642, 21.895], [5.976, 8.394, 23.905], [4.696, 7.946, 20.23], [0.394, 10.14, 22.092], [4.966, 5.628, 14.897], [4.535, 1.392, 22.376], [7.121, 10.142, 23.483], [5.646, 6.644, 22.091], [2.759, 3.764, 16.173], [7.286, 3.107, 16.269], [6.428, 9.643, 14.426], [7.966, 7.713, 13.375], [3.307, 5.045, 11.423], [5.011, 8.402, 13.971], [0.049, 5.764, 17.83], [9.846, 8.122, 16.936], [8.16, 2.081, 16.178], [2.425, 5.117, 14.345], [2.185, 8.058, 13.062], [3.752, 10.499, 18.589], [8.702, 6.722, 13.12], [9.332, 1.034, 12.659], [3.59, 7.821, 17.891], [1.275, 9.992, 19.722], [6.919, 3.652, 17.529], [1.943, 4.751, 11.774], [3.201, 6.943, 16.894], [10.169, 1.492, 16.716], [0.039, 6.254, 15.122], [1.514, 2.906, 17.678]]}, "structure_after_r2SCAN": {"cell_angstrom": [10.5, 10.5, 29.0], "elements": "Si O Si O Si O Si Si O O O Si O Si O O O Si O O O O Si O Si O O O O Si O O O O O O Si Si Si Si Si O O O O O Si O O O O O O O O O Si O O O Si Si O O O Si O Si O O Si Si O O Hf Hf O O Hf O Hf O O O O Hf Hf O Hf O Hf O O Hf O O O O O Hf O Hf O O O O Hf O O O O Hf O O Hf O O Hf Hf O O Hf O Hf Hf O Hf O O O Hf O O O Hf O O O O O O Hf Hf O Ce B Ce O B O O O O O O O B O O Ce O O B Ce O O", "tags": "0101000011111101111111011001100100101110100001111000001000010100110100101212211221211221122211122111212111112212111122111222121212212212221212221111111111111111111111", "positions_angstrom": [[3.743, 9.258, 7.19], [6.113, 3.03, 10.662], [0.996, 9.025, 6.348], [6.781, 10.206, 12.273], [5.669, 6.847, 7.356], [3.729, 0.395, 7.403], [1.188, 6.043, 6.029], [9.689, 3.949, 5.797], [3.938, 6.213, 11.914], [3.952, 1.628, 10.79], [10.434, 9.413, 12.796], [8.735, 1.123, 9.228], [2.053, 0.244, 9.419], [1.015, 3.832, 10.948], [6.398, 7.084, 8.781], [3.103, 7.586, 15.645], [4.7, 3.464, 18.089], [9.196, 2.517, 11.864], [0.247, 4.64, 9.836], [8.884, 10.298, 10.09], [5.177, 2.434, 20.233], [2.031, 0.254, 12.0], [3.985, 4.706, 6.15], [7.976, 3.36, 12.414], [9.915, 0.165, 13.86], [5.349, 4.508, 5.224], [6.988, 3.467, 7.058], [9.039, 2.355, 10.269], [0.437, 0.843, 14.827], [10.188, 5.199, 8.463], [9.614, 4.097, 7.425], [1.4, 0.786, 17.81], [8.946, 6.193, 8.747], [3.477, 3.138, 6.388], [1.287, 8.59, 10.606], [4.702, 2.614, 8.47], [4.085, 2.298, 19.053], [5.718, 4.445, 14.47], [4.639, 2.913, 10.053], [4.295, 1.884, 7.086], [6.795, 4.134, 11.621], [2.595, 9.152, 6.04], [4.532, 5.652, 7.4], [8.241, 4.316, 5.092], [0.747, 9.041, 7.959], [10.538, 3.427, 12.203], [1.467, 9.216, 12.127], [8.076, 7.782, 10.638], [5.849, 4.54, 12.848], [8.18, 1.117, 6.054], [0.695, 7.567, 5.681], [9.844, 1.242, 8.063], [0.072, 10.287, 5.86], [0.232, 5.026, 5.211], [1.582, 2.462, 10.414], [2.716, 5.594, 5.625], [6.854, 4.629, 5.906], [5.634, 1.477, 6.273], [7.288, 1.22, 8.464], [4.678, 3.308, 15.001], [9.772, 1.103, 6.412], [2.431, 1.121, 10.694], [5.046, 8.304, 6.853], [3.22, 8.6, 8.583], [7.272, 5.331, 10.66], [7.663, 6.578, 9.685], [6.85, 6.189, 6.416], [1.798, 9.174, 9.175], [0.929, 5.877, 7.64], [10.278, 2.436, 5.613], [10.268, 7.108, 16.279], [7.044, 1.832, 6.968], [3.851, 4.301, 10.397], [3.624, 3.937, 21.805], [0.785, 5.034, 13.814], [2.375, 7.429, 23.392], [6.478, 5.683, 23.815], [3.74, 6.304, 17.566], [8.381, 9.12, 17.475], [1.229, 5.68, 23.818], [2.376, 3.931, 23.392], [0.855, 3.699, 15.173], [8.873, 3.93, 21.806], [7.617, 2.469, 19.536], [6.656, 9.992, 16.65], [10.287, 9.179, 22.287], [7.625, 3.931, 23.392], [5.202, 5.818, 20.137], [1.198, 4.008, 19.509], [1.231, 9.18, 23.812], [5.038, 9.183, 22.287], [6.152, 10.933, 22.002], [2.263, 8.522, 19.519], [6.343, 3.976, 19.36], [7.161, 4.155, 15.119], [1.23, 2.182, 23.814], [8.872, 7.434, 21.805], [10.494, 1.978, 20.153], [9.517, 5.785, 12.83], [3.743, 7.096, 19.498], [3.672, 5.685, 23.764], [3.812, 7.114, 13.802], [0.901, 7.428, 22.002], [2.62, 2.468, 19.746], [8.516, 10.135, 14.44], [7.428, 9.798, 19.416], [8.709, 0.928, 19.716], [7.61, 5.568, 19.735], [0.903, 3.932, 22.001], [3.622, 10.93, 21.804], [8.817, 6.367, 16.476], [10.288, 5.679, 22.288], [10.114, 3.833, 18.244], [6.614, 7.834, 18.094], [8.402, 9.331, 11.731], [10.444, 9.366, 20.192], [8.922, 2.185, 23.763], [2.374, 10.93, 23.389], [0.563, 7.434, 19.574], [9.212, 10.902, 17.863], [9.002, 7.636, 18.93], [10.288, 2.182, 22.288], [6.48, 2.181, 23.817], [7.624, 7.432, 23.39], [5.494, 9.697, 18.317], [3.672, 9.181, 23.762], [9.007, 5.478, 18.266], [3.672, 2.183, 23.757], [2.186, 5.844, 19.781], [8.919, 5.682, 23.76], [5.038, 5.683, 22.288], [10.273, 5.6, 20.134], [8.923, 9.182, 23.764], [8.872, 10.933, 21.806], [7.123, 7.525, 19.953], [6.152, 3.932, 22.003], [3.623, 7.432, 21.805], [6.481, 9.184, 23.814], [5.158, 8.7, 20.115], [0.899, 10.93, 22.002], [5.085, 5.845, 14.957], [5.04, 2.181, 22.286], [7.626, 10.932, 23.393], [6.151, 7.434, 22.0], [3.25, 4.497, 16.174], [7.678, 3.681, 16.29], [6.328, 10.18, 14.333], [8.088, 7.788, 13.318], [3.362, 5.174, 11.362], [5.202, 8.596, 14.027], [0.534, 6.607, 17.679], [10.007, 8.692, 16.403], [8.572, 2.673, 16.224], [2.664, 5.378, 14.172], [2.351, 8.289, 13.024], [4.192, 11.26, 18.535], [8.783, 6.759, 13.136], [9.381, 1.107, 12.596], [4.039, 8.572, 17.618], [1.775, 10.756, 19.676], [7.358, 4.295, 17.519], [2.0, 4.844, 11.745], [3.639, 7.499, 16.847], [10.614, 2.132, 16.639], [0.428, 6.611, 14.924], [2.006, 3.7, 17.641]]}, "run_times": ["melt and quench of 2 cells with the learned potential PET-MAD, 64 runs (166 atoms): 3,548 to 6,232 s each on 4 vCPUs (AMD EPYC, Intel Xeon).", "r²SCAN relaxation, 127 runs (166 atoms): 503 to 9,206 s each on 16 vCPUs (AMD EPYC, Intel Xeon).", "HSE06 single point, 4 runs (166 atoms): 653 to 1,732 s each on 16 vCPUs (AMD EPYC, Intel Xeon)."]}